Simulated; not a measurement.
{"what": "Modifying a surface, as before an etch: O replaced by 2 F, on a rearranged form of fluorinated monoclinic ZrO₂(-111), with F", "coverage": "3 exchanges in the cell, which is 2.3 per nm², or 1 for each (1×1) cell of the unreconstructed face", "series": "The coverage changes, through 1, 2, 3, 4 and 6 in the cell.", "method": "Plane-wave PAW DFT in our DFT code, with a smooth cutoff centred on 570 eV, a Γ-centred 2×2 mesh, a dipole correction, and Gaussian smearing of 0.02 eV, extrapolated to zero. Slabs and gases were relaxed in r²SCAN+rVV10. RPBE, rev-vdW-DF2 and HSE06 are single points on the r²SCAN+rVV10 structures and lattice, and of those only rev-vdW-DF2 has dispersion. The cell keeps the untreated lattice, so a modified layer can be strained. Energies have no zero-point, thermal or spin–orbit terms, and none is a barrier. Each slab's energy had a search for lower electronic states, spin-polarised ones included (a lighter one in HSE06). Each gas is the lowest of a few shapes, in each functional's own lowest spin, which needn't be the measured ground state.", "starting_surface": "Zr₃₆F₄₈O₄₈, over 133.1 Å². The slab was cut from the bulk crystal, with 3 trilayers, of which the lowest is held. Some of the top layer's O were each exchanged for two F, at places that were sought with the learned potential PET-MAD and ranked in r²SCAN+rVV10. That layer is an oxyfluoride, with about a quarter of the F below the surface. Its back has the same ending, which is held too. All that, and any count in its name, describes the surface as it was first made. A further search with nothing added, on learned potentials and then in DFT, found a rearranged form, which is the start here. Its energy against the first, in eV a cell, is -1.83 in r²SCAN+rVV10, -3.66 in RPBE and -2.19 in rev-vdW-DF2. Back bonds broken: 12 Zr–O and 12 Zr–F. New ones: 8 Zr–F and 9 Zr–O. Some F has gone into the slab, down to 2.4 Å under the first form's top cation. Atoms other than H, N, O, S and halogens that lie over 1.2 Å from the first places that they best match: 1 Zr (up to 2.0 Å; 1 lifted, by up to 1.9). Its top, from which heights count, lies 1.7 Å above the first form's. A real surface needn't have this form.", "search": "Basin hopping with short anneals, on the learned potentials PET-MAD-XS and PET-MAD-S (1.6), which have no spin, tried 5,909 structures, with the added atoms on the surface, in its bonds and beneath it. From the lowest, 200 more were tried on another learned potential. The lowest from a search that began on the surface as it was first made was a start and a candidate too. The lowest structures on like materials were also tried here, first on a learned potential. The surface's own atoms could move, but none was added or lost beyond the exchange, which fixes only the net composition. A structure didn't count if a molecule had come off, if two like added atoms had bonded, if one lay among the held atoms, or if it stood over 6 Å above the starting top. DFT calculated 21 of them and relaxed 3, with PET-MAD-S choosing the optimiser's steps. The lowest in this cell needn't be the real surface's form, nor one that it can reach.", "known_errors": "This surface's values haven't been checked against measurements. On elemental metals, r²SCAN+rVV10 overbound 14 measured adatoms by a mean 12% of their bonds (0.41 eV), and RPBE erred by 5%. Against nine measured enthalpies of reactions among main-group gases, the bare electronic energies were off by a mean 2% (0.16 eV) in r²SCAN+rVV10, 8% in RPBE, 5% in rev-vdW-DF2 and 2% in HSE06. Against four of tungsten's fluorides, which also lack spin–orbit coupling, r²SCAN+rVV10 overbound by a mean 7% (0.9 eV). Removal energies haven't been checked against measurements, and aren't etch rates. They can jump by several eV between coverages, with how well the hole heals. Of about 1,600 whose remaining atoms another calculation also reached, a fifth were over 10% lower with the rest in its lowest known form. RPBE's removal energies can be far below the others'. In one test each on Si, TiN and HfO₂, relaxing the slabs in RPBE at its own volume raised them by 1, 5 and 19% (up to 0.65 eV), which closed under a fifth of that difference. A second search, twice as hard and from another seed, ended over 0.05 eV a cell above or below the first in 3 of 78 plain overlayers, and in 33 of 76 rebuilt layers. Those 33 differed by a median 3% of the mean reaction energy (0.04 eV), and four by over 10%. On the same structures and one k-point, VASP differed from our DFT code by a mean 0.7% in both 173 reaction energies (0.01 eV) and 100 removal energies (0.03 eV). Lower structures can still have been missed. A rebuilt layer's shift of levels depends on the structure that its search ended in, which all the methods share. In 76 such layers a second search moved it by a mean 22% (0.24 eV) in r²SCAN+rVV10, and by up to 2 eV, with a change of sign. It moved 78 plain overlayers' shifts by a mean 4%, and seven of those by 0.05 to 0.5 eV.", "lowest_structure_in_r²SCAN+rVV10": "Back bonds broken in the cell, besides those of the atoms that were exchanged: 5 (2 of them to the starting surface's bridging OH, NHₓ or F). Added atoms that lie beneath a neighbour: 2. Atoms other than H, N, O, S and halogens that lie over 1.2 Å from the starting places that they best match: 1 Zr (up to 2.0 Å; 1 lifted by over 1.5 Å, and at most 1.9). New bonds among the surface's own atoms: 1 Zr–F.", "reaction_energies_eV (negative is downhill)": [{"reaction": "O(surface) + 2 HF(g) → 2 F(surface) + H₂O(g)", "mean_from_the_starting_surface": {"r²SCAN+rVV10": -1.45, "RPBE": -1.1, "rev-vdW-DF2": -1.23, "HSE06": -1.25}, "methods_on_its_sign": "they agree", "mean_from_2_to_3_in_the_cell": {"r²SCAN+rVV10": -1.76, "RPBE": -0.59, "rev-vdW-DF2": -1.34, "HSE06": -1.21}}, {"reaction": "O(surface) + F₂(g) → 2 F(surface) + 1/2 O₂(g)", "mean_from_the_starting_surface": {"r²SCAN+rVV10": -4.59, "RPBE": -4.14, "rev-vdW-DF2": -4.22, "HSE06": -4.45}, "methods_on_its_sign": "they agree"}], "taking_off_an_atom": {"about": "The energy to take one atom of the surface into the gas, alone or with ligands from within 5 Å. PET-MAD-S ranked up to 12 unlike atoms that have enough within that reach, mostly with only their own and the nearest others, and DFT relaxed what the easiest of those left behind. That had no further search, so each value is an upper bound on its reaction's energy in this cell. A lone atom was taken from a modified site. Bonds and moves are net changes, since a like atom can drop into the hole. Only these products were tried.", "from_this_surface": [{"leaves_as": "ZrF₄(g)", "its_unpaired_electrons_in_r²SCAN+rVV10": 0, "energy_eV": {"r²SCAN+rVV10": 2.73, "RPBE": 0.34, "rev-vdW-DF2": 2.04, "HSE06": 1.55}, "methods_on_the_sign": "they agree", "bonds_cut": {"Zr–F": 3}, "its_ligands": "It had 4 of its 4 ligands already.", "atoms_tried": 4, "largest_move_of_the_rest_Å": 0.26}]}, "the_modified_layer": {"about": "All in r²SCAN+rVV10, as means over each group. For the surface's own atoms, two numbers are the values before and after the modification. Bonds are judged by distance. A back bond joins two of the starting surface's atoms, other than H and terminal groups, and counts as broken once it's 25% longer or another atom has gone into it. ICOHP (more negative for a stronger covalent bond, and not a bond energy) and the bond order ICOBI come from our DFT code's own, still provisional projection, and compare only between bonds of the same elements. Bader's charges are left out where their basins are in doubt. Löwdin's depend on the projection, and show only trends. The starting surface already has atoms like the added ones, so which count as added, here and in the structure, goes only by matching their places, and differs from the net change. That also counts any contact that has only slipped across our limit for a bond, with hardly a move.", "added_atoms": [{"atoms": "3 F, bonded to 2 Zr", "height_over_those_Å": 0.23, "Bader_charge_e": -0.74, "Löwdin_charge_e": -0.45, "F–Zr": {"length_Å": 2.121, "range_Å": [2.04, 2.25], "ICOHP_eV": -3.79, "ICOBI": 0.42}}, {"atoms": "2 F, bonded to 3 Zr, with at least one of those over 0.6 Å above it", "height_over_those_Å": -0.36, "Bader_charge_e": -0.8, "Löwdin_charge_e": -0.5, "F–Zr": {"length_Å": 2.304, "range_Å": [2.22, 2.51], "ICOHP_eV": -2.37, "ICOBI": 0.24}}, {"atoms": "1 F, bonded to 1 Zr", "height_over_those_Å": 1.86, "Bader_charge_e": -0.65, "Löwdin_charge_e": -0.38, "F–Zr": {"length_Å": 1.872, "ICOHP_eV": -7.31, "ICOBI": 0.96}}], "net_change_in_the_count_of_F_atoms, by_their_bonds_to_atoms_other_than_H": {"F with 2": 6}, "lowest_and_highest_added_atom_over_the_starting_top_Å": [-5.19, -0.08], "mean_distance_to_the_nearest_like_added_atom_Å": {"F": 2.6}, "the_surface's_atoms": [{"atoms": "3 Zr, bonded to 1 F of the added atoms", "rise_Å": 0.16, "Bader_charge_e": [2.73, 2.74], "change_of_Löwdin_charge_e": 0.04, "back_bonds_an_atom": {"before": 7.0, "kept": 6.0, "broken": 0.3, "lost_in_the_exchange": 0.7}, "kept_back_bonds": {"to": "F, O", "length_Å": [2.179, 2.221], "ICOHP_eV": [-3.73, -3.76], "ICOBI": [0.464, 0.478]}}, {"atoms": "2 Zr, bonded to 2 F of the added atoms", "rise_Å": 0.05, "Bader_charge_e": [2.71, 2.75], "change_of_Löwdin_charge_e": 0.06, "back_bonds_an_atom": {"before": 6.5, "kept": 4.5, "lost_in_the_exchange": 2.0, "new": {"F": 0.5}}, "kept_back_bonds": {"to": "F, O", "length_Å": [2.211, 2.151], "ICOHP_eV": [-3.47, -4.04], "ICOBI": [0.43, 0.517]}}, {"atoms": "1 Zr, bonded to 3 F of the added atoms", "rise_Å": 0.14, "Bader_charge_e": [2.74, 2.84], "change_of_Löwdin_charge_e": 0.09, "back_bonds_an_atom": {"before": 7.0, "kept": 5.0, "lost_in_the_exchange": 2.0}, "kept_back_bonds": {"to": "F, O", "length_Å": [2.236, 2.18], "ICOHP_eV": [-3.07, -3.58], "ICOBI": [0.36, 0.441]}}, {"atoms": "1 lifted Zr, bonded to 3 F of the added atoms", "rise_Å": 1.9, "Bader_charge_e": [2.78, 2.88], "change_of_Löwdin_charge_e": 0.18, "back_bonds_an_atom": {"before": 7.0, "kept": 2.0, "broken": 4.0, "lost_in_the_exchange": 1.0}, "kept_back_bonds": {"to": "F", "length_Å": [2.151, 2.109], "ICOHP_eV": [-3.48, -3.71], "ICOBI": [0.378, 0.407]}}], "broken_back_bonds_in_the_cell": 5}, "levels_eV": {"about": "The edges are the highest filled and lowest empty levels on the mesh, from the vacuum over the top face. The whole slab's are often states of its untreated back, so the upper half's take only levels with a third or more of their weight above about the starting slab's middle, and can jump by 1 eV or more as a level crosses that share. They are a thin slab's, which may be surface states, and aren't the bulk's ionisation energy or electron affinity.", "edges": {"r²SCAN+rVV10": {"before": {"whole_slab": [-9.17, -4.96], "upper_half": [-9.17, -4.47]}, "after": {"whole_slab": [-9.14, -4.68], "upper_half": [-9.14, -4.26]}}, "HSE06": {"before": {"whole_slab": [-10.05, -4.7], "upper_half": [-10.05, -4.17]}, "after": {"whole_slab": [-10.01, -4.4], "upper_half": [-10.01, -3.94]}}}, "rise_of_the_vacuum_level_over_the_held_atoms'_potential": {"r²SCAN+rVV10": -0.31, "RPBE": -0.29, "rev-vdW-DF2": -0.29, "HSE06": -0.33}}, "other_structures": {"others_that_r²SCAN+rVV10_relaxed_to_within_0.01_to_0.2_eV_a_cell": 0}, "structure": {"about": "Relaxed in r²SCAN+rVV10, in Cartesian Å, and without its 51 deepest atoms.", "cell": [[11.97, 0.0, 0.0], [-4.981, 11.115, 0.0], [0.0, 0.0, 30.0]], "added": ["F 1.58 6.29 14.46", "F 0.03 4.59 12.81", "F 3.70 6.73 12.56", "F 4.40 5.47 10.54", "F 6.39 4.06 10.09", "F 6.17 6.84 9.35"], "others": ["F -4.08 9.76 14.57", "F 9.96 3.17 13.75", "F -0.78 11.00 13.18", "F 5.95 8.19 12.97", "Zr 7.64 9.35 12.76", "F 5.19 3.93 12.73", "Zr 1.55 6.06 12.60", "F -0.34 7.11 12.58", "F -3.02 7.94 12.47", "F 6.21 10.89 12.46", "F 2.64 4.39 12.26", "Zr 10.37 3.51 11.96", "F 8.10 3.67 11.94", "F -3.24 10.75 11.83", "F 1.79 7.96 11.81", "F 0.21 2.38 11.74", "F 1.30 10.39 11.72", "F 6.71 6.23 11.65", "O 3.22 1.84 11.49", "O 4.10 9.36 11.36", "Zr 4.39 0.14 11.33", "O -2.07 5.41 11.27", "O 9.59 1.70 11.23", "Zr 4.94 7.44 11.12", "Zr 4.39 3.48 11.08", "O 5.72 1.77 11.02", "F -1.15 9.24 11.00", "F 6.54 9.02 10.75", "F 0.60 5.85 10.69", "Zr -1.11 7.16 10.63", "Zr 5.19 10.91 10.63", "Zr 7.66 2.15 10.42", "Zr 8.08 5.52 10.30", "Zr 1.59 1.95 10.26", "Zr 2.32 9.29 10.26", "O -3.08 7.37 9.91", "O 8.13 0.15 9.89", "F 0.05 0.53 9.85", "O 2.54 3.64 9.82", "O 3.46 7.63 9.68", "F 2.86 0.21 9.64", "O 8.84 3.67 9.61", "F 0.62 8.20 9.59", "F 0.53 10.66 9.37", "F -0.12 3.09 9.34", "F 4.59 2.85 8.73", "O 5.14 10.27 8.68", "O -1.12 6.56 8.67", "O 7.27 1.98 8.32", "O -3.95 9.40 8.14", "O 8.04 5.63 8.14", "O 1.70 5.70 8.11", "O 1.73 1.87 8.11", "O 2.41 9.40 8.10", "Zr -2.87 7.59 7.82", "Zr 2.72 3.93 7.79", "Zr 8.45 0.15 7.72", "O -1.51 9.18 7.72", "O 9.74 1.76 7.69", "O 4.14 5.43 7.67", "Zr 2.94 7.26 7.60", "Zr 8.62 3.61 7.53", "Zr -2.73 10.95 7.51", "Zr 0.38 9.75 7.33", "Zr -0.29 2.35 7.31", "Zr 6.03 6.07 7.27", "O 4.24 0.47 7.24", "O -1.43 4.16 7.23", "O 4.90 7.86 7.22", "Zr 6.23 9.41 7.13", "Zr -0.10 5.74 7.12", "Zr 5.56 1.98 7.05", "O 6.54 4.00 6.82", "O 0.91 7.76 6.81", "O 0.21 0.32 6.80", "O 0.99 3.88 6.51", "O 7.32 7.60 6.50", "O 6.66 0.24 6.47"]}, "run_times": ["r²SCAN+rVV10 relaxation of the starting surface in our DFT code, with other functionals' single points, 2 runs (132 atoms): 1,147 to 1,765 s each on 16 vCPUs (AMD EPYC, AMD EPYC 9755).", "r²SCAN+rVV10 relaxations of a gas in our DFT code, with other functionals' single points, 5 runs (2 to 5 atoms): 143 to 1,851 s each on 8 vCPUs (AMD EPYC, Intel Xeon).", "r²SCAN+rVV10 relaxations with the treatment undone, in our DFT code (132 atoms): 266 s on 16 vCPUs (AMD EPYC).", "HSE06 single points in our DFT code, from r²SCAN+rVV10's states, 2 runs (132 to 135 atoms): 3,235 to 7,299 s each on 32 vCPUs (AMD EPYC 9755, Intel Xeon).", "basin hopping on the learned potentials PET-MAD-XS and PET-MAD-S (1.6), 3 runs (135 atoms): 1,417 to 2,201 s each on 16 vCPUs (AMD EPYC, Intel Xeon).", "random changes to structures, with no calculation: 11 s on 4 vCPUs (Intel Xeon).", "relaxations with a learned potential, and not DFT, 2 runs (135 atoms): 1 to 21 s each on one shared H100.", "r²SCAN+rVV10 relaxations of a coverage's candidates in our DFT code, with other functionals' single points (135 atoms): 1,741 s on 16 vCPUs (AMD EPYC).", "r²SCAN+rVV10 relaxations of the surfaces that products leave behind, in our DFT code, with other functionals' single points (130 atoms): 1,743 s on 16 vCPUs (Intel Xeon)."]}